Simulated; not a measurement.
{"formula": "CaIr3Si7", "space_group": "R-3c", "property": "optical response and colour of a metal", "method": {"name": "r²SCAN", "program": "dft", "known_error": "In our tests on 21 metals, its reflectance near 633 nm missed the measured one by 4 percentage points in the median, but by 19 to 28 in copper, TiN and AuAl₂, and in an earlier test by 38 in VN."}, "notes": ["The spectrum is that of independent particles, without local fields or spin–orbit coupling. The free electrons' damping isn't calculated, but taken as 0.1 eV. The transitions between bands are smeared by 0.1 eV, and their lifetimes, which would smooth peaks and dips, are left out.", "A reflectance is a flat surface's at normal incidence, and the colour is that of its mirror reflection in daylight. They and ε are means over polarisations. The film is free-standing and has that mean ε, and the sunlight is AM1.5G. The sphere is far smaller than the wavelength, and a value for a range is a mean over photon energy.", "The lowest plasmon is taken as the first energy at which ε₁ rises through zero with an ε₂ under 2, or under 5 if that zero is sharp. The strongest peak of energy loss can lie far higher. Over 8 eV ε₁ often grazes zero, so the plasmon can be many eV wide, and another zero could have counted. Its energy hasn't been tested against measurement."], "values": {"unscreened_plasma_energy_of_free_electrons_eV": 2.52, "least_unscreened_plasma_energy_over_polarisations_eV": 2.07, "polarisation_of_plasmon_and_onset": "across c", "lowest_plasmon_eV": 20.48, "interband_onset_eV": null, "reflectance_percent": {"450 nm": 43, "550 nm": 42, "633 nm": 43, "650 nm": 43}, "permittivity_at_633_nm": {"ε1": 16, "ε2": 13}, "interband_ε2": {"0.5 eV": 21, "0.75 eV": 14, "1 eV": 11, "1.25 eV": 11, "1.5 eV": 8.9, "2 eV": 13, "3 eV": 18, "5 eV": 17}, "colour_CIELAB": {"L*": 71, "a*": 2, "b*": -1, "C*": 2}, "sunlight_absorbed_by_an_opaque_piece_percent": 57, "daylight_through_a_10_nm_film_percent": 29, "width_of_hyperbolic_range_eV": 0.0, "absorption_of_a_small_sphere_in_water_um2_per_um3": {"400 to 700 nm": 6.9, "700 to 1350 nm": 4.1}, "mean_interband_ε2_from_800_to_2500_nm": 13}, "structure": {"cell": {"a": 7.601, "c": 20.002}, "sites": [["Ca", "6b", 0, 0, 0], ["Ir", "18e", 0.3206, 0, 0.25], ["Si", "6a", 0, 0, 0.25], ["Si", "36f", 0.0129, 0.2016, 0.1372]], "relaxed_in": "r²SCAN", "starting_structure": "a calculated one from the Materials Project"}, "ground_state": {"method": "r²SCAN", "program": "dft", "energy_above_hull_meV_per_atom": 0, "magnetic_order": "none"}, "notes_on_the_results": {"notes": ["The free electrons' plasma energy is 2.52 eV (2.7 across c and 2.1 along c). The plasmon is given for light polarised across c, where the crystal conducts best. That polarisation's ε₁ first rises through zero at 0.76 eV, but with an ε₂ of 19 that is too damped to count as a plasmon. The lowest zero that is sharp, or has little loss, is the plasmon at 20.48 eV.", "Up to 8 eV, the mean ε₂ of the transitions between bands has a local peak of 19 at 3.2 eV. For light polarised across c, the ε₂ of the transitions between bands is already over 1 at 0.3 eV, the lowest energy that is looked at, so no onset is given. A clear window, in which it stays under 1 just above the plasmon, is looked for only where the plasmon lies under 5 eV.", "Between 0.5 and 5 eV, a small sphere of it in water absorbs with its most prominent peak at 1.08 eV, where its cross-section for each volume is 4.9 μm² per μm³ and ε is 5.0 + 10i for the polarisation that absorbs most. By 5 eV that cross-section has risen further, to 29. The sphere's plasmon needs ε₁ near −3.5 and a small ε₂.", "From 5.23 eV to 5.74 eV, ε₁ is negative for one polarisation and positive for another, and that is the widest of several such stretches. But to count as hyperbolic it has to be larger in size than ε₂ in both, and no such range is 0.05 eV wide. Within that stretch it comes nearest at 5.52 eV, where ε is −1.8 + 14i across c and 0.74 + 12i along c."]}, "run_times": {"this_property": ["r²SCAN single point with independent-particle optics (22 atoms, 6×6×6 k-mesh, 141 empty bands): 15 min on 16 vCPUs (AMD EPYC)."]}}